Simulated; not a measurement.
{"fragment": "CH3CH", "formula": "C2H4", "face": "Ti₅Si₃(0001)", "about": "Part of a network of reactions for the thermal atomic layer deposition of Ti5Si3 on itself. The slab was cut from the crystal at rev-vdW-DF2's lattice (a = 7.444, c = 5.105 Å), and is 7.7 Å thick, with its lowest 53% of atoms held and Si and Ti outermost. In rev-vdW-DF2 it had the lowest surface energy of 13 endings of 3 low-index faces that aren't polar, each in its smallest cell, at chemical potentials midway between those of the film's equilibria with its two neighbouring solids. It's a magnet in rev-vdW-DF2, with up to 0.3 μB on an atom, and the learned potentials that proposed its structures take no spin. In rev-vdW-DF2's tests of this slab with Cl, CO and an adatom, a finer k-mesh than the energies' moved an energy of adsorption by up to 0.005 eV (0.2%), and more held layers by 0.08 eV (3.8%), where the percentages are of those energies' mean size. The moments lie in the slab's held underside, and the calculated crystal has none. They vary by a few μB a cell with the method and the k-mesh, at little cost in energy. r²SCAN+rVV10 would make the clean slab a stronger magnet, and 10 meV an atom lower than without spin, but that state isn't used.", "method": "Plane-wave PAW DFT. rev-vdW-DF2 made the structures and vibrations, from starts that learned potentials proposed, and r²SCAN+rVV10, optB88-vdW and RPBE are single points on those structures. optB88-vdW is close kin to rev-vdW-DF2, so their agreement shows little, and RPBE has no dispersion, so it binds large fragments too weakly. A star marks what is adsorbed. Each fragment is alone in its cell on a clean face, where a film that grows is crowded and rough. Energies are electronic, with no zero-point energy unless they say so. The slab is Ti54Si36, with its lowest 48 atoms held, in a cell of 1.44 nm² by 25 Å, with a dipole correction. Its k-mesh is 2×2 shifted for structures and 3×3 shifted for energies, which are extrapolated from a Gaussian smearing of 0.2 eV. Each energy had a search for lower electronic states. rev-vdW-DF2's also tested for a magnet, and the other methods have spin only where it found one. Free molecules and solids were relaxed in rev-vdW-DF2 too, in cells and meshes of their own, and each method has one cutoff for them and the slab. Atoms count as bonded within 1.22 times the sum of their covalent radii plus 0.1 Å, and hollows of different stacking aren't told apart. Wavenumbers are with the slab held still, so by the reduced mass the stretch of a bond to one of its atoms is too low, by up to about half where that atom is much the lighter.", "search": "The learned potential PET-MAD relaxed 40 starts, which were made by docking it at random sites. It then tried 16 changes to the lowest. Another learned potential relaxed 96 more starts. DFT relaxed 3 of the proposed structures.", "known_errors": ["Against 9 binding energies of H, O and small molecules on Ru, Rh and Ir, derived from measurements, the mean absolute error was 0.33 eV (29% of the mean size) in rev-vdW-DF2, 0.49 (43%) in r²SCAN+rVV10, 0.33 (29%) in optB88-vdW and 0.29 (25%) in RPBE. In rev-vdW-DF2, all of them were too strong. RPBE's error is mostly that of NH₃ and two alkanes, which it binds too weakly or not at all. In rev-vdW-DF2, 7 differences between them of over 0.2 eV (0.61 on average) were 25% off, and 100% had the right sign. So rev-vdW-DF2 missed our pass mark (0.2 eV and 25%, with differences under 50% off and 85% right in sign). Trends between faces are barely tested. No measured case had a halogen, a precursor or a large ligand, or was on Mo or a compound.", "A random 75 early fragments were searched again, about three times as hard and from another seed. In rev-vdW-DF2 that found a state over 0.1 eV lower (3% of a mean formation energy) in 6 of them, by at most 0.8 eV. The larger ones among them had had about 50 to 65 starts on PET-MAD, where later ones have 112."], "first_starts_that_became_something_else_on_PET-MAD": {"CH2CH* + H*": 1}, "formation_energy_eV": {"reaction": "2 CH4(g) → CH3CH* + 2 H2(g)", "rev-vdW-DF2": 0.39, "r²SCAN+rVV10": 0.52, "optB88-vdW": 0.45, "RPBE": 1.36, "range": "0.97 eV, 143% of their mean size (0.13 eV without RPBE)", "signs": "agree"}, "in_rev-vdW-DF2": {"bonded": "C to 3 Ti; H to 1 Ti (×2); C to 1 Ti", "bonds_to_the_slab_Å": {"C1–Ti(s)": [2.08, 2.14, 2.46], "H2–Ti(s)": [1.97], "C3–Ti(s)": [2.5], "H4–Ti(s)": [2.09]}, "own_bonds_Å": {"C1–H2": 1.13, "C1–C3": 1.52, "C3–H4": 1.14, "C3–H5": 1.1, "C3–H6": 1.1}, "bader_charge_e": -0.88, "bader_charges_e": {"C1": -0.84, "H2": -0.04, "C3": -0.02, "H4": -0.04, "H5": 0.03, "H6": 0.04}, "work_function_eV": {"clean": 4.54, "with_it": 4.21}, "d_band_centre_of_the_bonded_atoms_when_clean_eV": 0.95, "moment_of_the_cell_μB": {"clean": 2.07, "with_it": 2.87}, "largest_move_of_a_slab_atom_Å": 0.23, "wavenumbers_cm-1": "98 205 224 301 347 449 509 966 982 1037 1322 1353 1392 1493 2595 2632 2927 2975", "poses_and_their_eV_above_it_on_the_structures_mesh": [["C to 3 Ti; H to 1 Ti (×2); C to 1 Ti", 0.0], ["C to 1 Si and 2 Ti; H to 1 Ti (×2); C to 1 Ti", 0.05]], "structure_Å": "C1 0.00 0.00 1.15; H2 0.97 0.27 1.66; C3 -1.05 0.08 2.24; H4 -2.10 0.26 1.87; H5 -0.84 0.89 2.96; H6 -1.17 -0.87 2.80; Ti(s) -0.03 -2.07 -0.18; Ti(s) -1.60 0.57 -0.14; Ti(s) 1.47 0.52 -0.24"}, "doubts": ["Some of these results are doubtful; see the notes after them."], "notes_on_the_results": {"doubts": ["It has no spin in r²SCAN+rVV10, which would make the slab a stronger magnet. Its energy includes rev-vdW-DF2's change with spin less the clean slab's, of -0.02 eV.", "It had the program's warning on its electronic state: unconfirmed state."]}, "run_times": ["a search for a fragment's poses with the learned potential PET-MAD (96 atoms): 347 s on 16 vCPUs (Intel Xeon).", "relaxations with a learned potential, and not DFT (96 atoms): 17 s on one shared H100.", "rev-vdW-DF2 relaxation of a slab, 4 runs (90 to 96 atoms): 360 to 993 s each on 16 vCPUs (AMD EPYC, Intel Xeon).", "rev-vdW-DF2 single point on a slab, with a search for lower electronic states, 6 runs (90 to 96 atoms): 38 to 9,352 s each on 16 vCPUs (AMD EPYC, Intel Xeon).", "r²SCAN+rVV10 single point on a slab, with a search for lower electronic states, 2 runs (90 to 96 atoms): 334 to 541 s each on 16 vCPUs (AMD EPYC, Intel Xeon).", "optB88-vdW single point on a slab, with a search for lower electronic states, 2 runs (90 to 96 atoms): 889 to 1,174 s each on 16 vCPUs (AMD EPYC).", "RPBE single point on a slab, with a search for lower electronic states, 2 runs (90 to 96 atoms): 1,175 to 1,897 s each on 16 vCPUs (AMD EPYC, Intel Xeon).", "rev-vdW-DF2 force constants of an adsorbate by finite differences in the DFT code (96 atoms): 2,397 s on 16 vCPUs (Intel Xeon)."]}